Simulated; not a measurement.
{"formula": "Cs3Ce3SnS8", "space_group": "R-3m", "property": "relaxed structure and formation energy", "method": {"name": "r²SCAN+rVV10", "program": "dft", "known_error": "On compounds with a large volume per atom in our tests, it missed measured formation enthalpies by 0.06 eV per atom and volumes by 1.7% on average. Its competing phases and elements may have used any of our builds. Put on one zero, their energies agreed within 0.13 meV per atom in nine of ten, but about one magnetic run in fifty ended in another state."}, "notes": ["A learned potential took the relaxation's first steps, and DFT finished it. No distortion of lower symmetry was looked for, except any that an order of spins or orbitals brings, so the crystal may be unstable against one.", "The values with spin–orbit coupling rest on a further run, with no atom moved and the spins started along c. All the others leave it out.", "The hull is built from a list of measured and predicted phases of these elements, in the same method. Most of those were relaxed by a learned potential and then loosely by DFT, which in a few left the potential's cell as it was.", "The states at the Fermi level are averaged over about 0.1 eV.", "A label such as S1 counts that element's sites, in the structure's order.", "The formation energy is relative to bcc Cs, fcc Ce, grey Sn and orthorhombic S₈.", "Our list of phases has no other structure of this formula, so none was compared.", "r²SCAN leaves the 4f electron of trivalent Ce at the Fermi level, which can make an insulator a metal. A partly filled 4f shell has several states in r²SCAN, and a calculation can end in one that is up to 0.1 eV per atom above the lowest.", "r²SCAN+rVV10 can give a metal moments that are too large, or that the real one lacks, and can choose the wrong order.", "The moment on Ce is the spin alone, without the orbital moment, which opposes the spin and is usually larger."], "caution": "Some of these results are doubtful; see the notes after them.", "values": {"formation_energy_eV_per_atom": -1.781, "energy_above_hull_meV_per_atom": 58, "cohesive_energy_eV_per_atom": 4.68, "band_gap_eV": 0.0, "states_at_fermi_level_per_eV_per_atom": 0.81, "unenhanced_sommerfeld_coefficient_mJ_per_K2_per_mol_of_atoms": 1.92, "density_g_per_cm3": 4.13, "volume_Å3_per_atom": 31.99, "magnetic_order": "ferromagnetic", "kind_of_order_is_decided_in_this_method": false, "net_moment_μB_per_formula_unit": 2.42, "formation_energy_with_spin_orbit_eV_per_atom": -1.78, "band_gap_with_spin_orbit_eV": 0.0, "states_at_fermi_level_with_spin_orbit_per_eV_per_atom": 0.8, "dimensions_of_bonding": 3, "is_polar": false, "nearest_neighbours_Å": {"Sn–S": 2.69, "Ce–S": 2.82, "Cs–S": 3.49}, "neighbours": {"Cs": "6 S (2 at 3.49 and 4 at 3.51 Å)", "Ce": "6 S (2 at 2.82 and 4 at 2.84 Å) [CeS₆ octahedron, angles 81 to 99°]", "Sn": "6 S at 2.69 Å [SnS₆ octahedron, angles 86 to 94°]", "S1": "3 Ce at 2.82 Å and 3 Cs at 3.49 Å", "S2": "1 Sn at 2.69 Å, 2 Ce at 2.84 Å and 2 Cs at 3.51 Å"}, "lowest_mixture_of_other_formulas": [{"formula": "CsCeS2", "space_group": "P6_3/mmc", "share_of_atoms": 0.4, "formation_energy_eV_per_atom": -2.132, "structure_is_by_analogy": true}, {"formula": "Ce3S5", "space_group": "Pnma", "share_of_atoms": 0.267, "formation_energy_eV_per_atom": -2.321, "structure_is_by_analogy": true}, {"formula": "Cs2SnS3", "space_group": "C2/m", "share_of_atoms": 0.2, "formation_energy_eV_per_atom": -1.16, "structure_is_by_analogy": true}, {"formula": "CsSnS2", "space_group": "Pnma", "share_of_atoms": 0.133, "formation_energy_eV_per_atom": -1.012, "structure_is_from": "Alexandria"}], "energy_above_that_mixture_meV_per_atom": 58}, "structure": {"cell": {"a": 8.247, "c": 24.443}, "sites": [["Cs", "9d", 0.5, 0, 0.5], ["Ce", "9e", 0.5, 0, 0], ["Sn", "3a", 0, 0, 0], ["S", "6c", 0, 0, 0.2713], ["S", "18h", 0.175, 0.825, 0.6074]], "relaxed_in": "r²SCAN+rVV10", "before_relaxation": {"source": "a calculated one from the Alexandria database", "space_group": "R-3m", "cell": {"a": 8.402, "c": 24.151}, "sites": [["Cs", "9d", 0.5, 0, 0.5], ["Ce", "9e", 0.5, 0, 0], ["Sn", "3a", 0, 0, 0], ["S", "6c", 0, 0, 0.2724], ["S", "18h", 0.1604, 0.8396, 0.6079]]}}, "notes_on_the_results": {"notes": ["Through its 6 S, Ce shares edges with 4 Ce and 2 Sn. Through its 6 S, Sn shares edges with 6 Ce. That count leaves out Cs.", "The magnetic order is undecided, since the lowest states are too close to rank with confidence.", "The magnetic order is in doubt, since the runs that ranked the orders may have filled the orbitals differently."]}, "run_times": {"relaxation_and_ground_state": ["The learned potential PET-MAD, first guess at the structure, which DFT may not use (15 atoms): 14 s on 4 vCPUs (AMD EPYC).", "r²SCAN+rVV10 single point, 2 runs (15 atoms): 80 s (100 k-points, light settings) and 7.8 min (25 k-points, spin-polarised) on 4 vCPUs (Intel Xeon).", "r²SCAN+rVV10 single point, 5 runs (spin-polarised): from 84 s to 14 min (both of those: 15 atoms, 100 k-points, light settings) on 16 vCPUs, summing to 23 min.", "r²SCAN+rVV10 relaxation, 4 runs (spin-polarised): from 64 s (15 atoms, 84 k-points, 5 steps) to 4.6 min (30 atoms, 48 k-points, 4 steps) on 16 vCPUs (Intel Xeon), summing to 8.1 min.", "r²SCAN+rVV10 single point, 2 runs (30 atoms, spin-polarised): 60 s (64 k-points, light settings) and 4.5 min (100 k-points) on 16 vCPUs (Intel Xeon).", "r²SCAN+rVV10 relaxation (15 atoms, 200 k-points, spin-polarised, 6 steps): 10 min on 16 vCPUs (Intel Xeon).", "r²SCAN+rVV10 relaxation (15 atoms, 108 k-points, spin-polarised, 4 steps): 20 min on 32 vCPUs (Intel Xeon).", "r²SCAN+rVV10 relaxation, with its SCF unconverged (15 atoms, 108 k-points, spin-polarised): 7.5 min on 16 vCPUs (Intel Xeon).", "r²SCAN+rVV10 single point with band energies (15 atoms, 200 k-points, bands at 149 k-points, spin-polarised): 2.0 min on 16 vCPUs (Intel Xeon).", "r²SCAN+rVV10 single point with density of states (15 atoms, 36 k-points, 288-point k-mesh for the density of states, spin-polarised): 29 s on 16 vCPUs (Intel Xeon).", "r²SCAN+rVV10+SOC single point with density of states (15 atoms, 36 k-points, 288-point k-mesh for the density of states): 2.0 min on 16 vCPUs (Intel Xeon).", "Together these used 27 vCPU-hours."]}}